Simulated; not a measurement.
{"formula": "Cu3OF5", "space_group": "P1", "property": "orbital make-up of the electronic states", "method": {"name": "r²SCAN, with Löwdin's projections of the states", "program": "our DFT code", "known_error": "In our tests on 61 crystals, our DFT code and VASP agreed within 0.05 eV on a centre and 1 point on a share nine times in ten, but another choice of orbitals often changes a share by 10 to 60% of itself, and typically moves a centre by 0.1 eV, or by 0.3 for an early metal's d and 0.7 for a metal's p."}, "notes": ["Our DFT code projects the states on free atoms' orbitals, made orthogonal by Löwdin's method, and our own script averages over energy, so counts and shares are approximate.", "A shell's centre is the mean energy of the middle 80% of its filled states, over all its element's atoms, and its marks are the means around their 10% and 90% points. Its count includes its share of the bonds, so a formally empty shell has one too.", "What a shell has below the lowest energy that is counted, as in the 2s bands of N, O and F, is left out, so its count can be short.", "Energies are from the Fermi level, and states are counted down to −12 eV. A shell may have gaps between its marks, so its centre is a mean and needn't be a level. Weight in a distant band can pull a mark far out, and the centre too.", "Densities of states are of both spins, and are converged to about 5%, except beside narrow peaks and in dips. Those at the Fermi level are averaged over about 0.1 eV, so beside a steep edge they take in its tail.", "The rest of the states lies in shells that aren't named, such as most elements' outer s, or in no orbital, as between the atoms. Most metals' empty p shells aren't projected on, so their neighbours' counts and shares take in part of that weight.", "The remaining notes are on the crystal's structure and ground state.", "Without a U, r²SCAN can turn an insulating oxide or halide with moments into a metal.", "r²SCAN can give a metal moments that are too large, or that the real one lacks, and can choose the wrong order."], "structure": {"cell": {"a": 4.638, "b": 5.661, "c": 7.523, "alpha": 88.17, "beta": 91.19, "gamma": 93.14}, "sites": [["Cu", "1a", 0, 0, 0], ["Cu", "1a", -0.0026, 0.341, 0.6527], ["Cu", "1a", 0.5118, 0.8381, 0.6533], ["Cu", "1a", 0.5167, 0.5211, 0.9961], ["Cu", "1a", 0.512, 0.2092, 0.335], ["Cu", "1a", 0.9742, 0.6758, 0.3185], ["O", "1a", 0.8016, 0.7348, 0.0957], ["O", "1a", 0.82, 0.3889, 0.4303], ["F", "1a", 0.2008, 0.6826, 0.5414], ["F", "1a", 0.1936, 0.2904, 0.8924], ["F", "1a", 0.205, -0.0017, 0.2274], ["F", "1a", 0.3267, 0.778, 0.879], ["F", "1a", 0.3064, 0.1809, 0.5566], ["F", "1a", 0.2943, 0.5025, 0.216], ["F", "1a", 0.7037, 0.886, 0.4291], ["F", "1a", 0.711, 0.5002, 0.7717], ["F", "1a", 0.6806, 0.2452, 0.0988], ["F", "1a", 0.8167, 0.0051, 0.7688]], "relaxed_in": "r²SCAN", "starting_structure": "a calculated one from the Materials Project"}, "values": {"filled_shells": {"Cu 3d": {"electrons_per_atom": 9.0, "centre_eV": -2.62, "lower_mark_eV": -5.6, "upper_mark_eV": -0.8}, "O 2p": {"electrons_per_atom": 5.0, "centre_eV": -2.78, "lower_mark_eV": -5.9, "upper_mark_eV": -0.3}, "F 2p": {"electrons_per_atom": 5.7, "centre_eV": -4.56, "lower_mark_eV": -6.6, "upper_mark_eV": -2.1}}, "states_at_the_fermi_level_per_eV_per_atom": 0.096, "mean_states_per_eV_per_atom_in_ranges_from_the_fermi_level": {"−1.5 to 0 eV": 0.75, "−0.3 to 0 eV": 0.66, "0 to 0.3 eV": 0.15, "0 to 1.5 eV": 0.24}, "shares_at_the_fermi_level_percent": {"Cu 3d": 60, "O 2p": 21, "F 2p": 17, "the rest": 3}, "states_at_the_fermi_level_per_eV_per_atom_of_its_element": {"Cu 3d": 0.17, "O 2p": 0.18, "F 2p": 0.029}}, "ground_state": {"method": "r²SCAN", "program": "our DFT code", "energy_above_hull_meV_per_atom": 74, "magnetic_order": "ferrimagnetic"}, "notes_on_the_results": {"notes": ["Within 1.5 eV of the Fermi level the density of states, per eV and atom and averaged over about 0.1 eV, is highest (1.00) at the lower end of that range. Within 1.5 eV of the Fermi level it is lowest (0.080) at +0.05 eV."]}, "run_times": {"this_property": ["Our DFT code, r²SCAN single point with density of states (18 atoms, 280 k-points, 1,512-point k-mesh for the density of states, spin-polarised): 8.2 min on 16 vCPUs (AMD EPYC)."]}}